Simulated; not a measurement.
{"formula": "AgCuHgSiSe4", "space_group": "I-4", "property": "point defect", "of": {"defect": "Se vacancy"}, "method": {"name": "DD-RSH-CAM supercell at one k-point, with the atoms held where r²SCAN left them after a search in PBEsol, and corrected for its size", "program": "VASP 6.6.1, with our DFT code for the band gap and the permittivities, and pydefect 0.10.1 for the correction", "known_error": "Seven anion vacancies' levels were 0.2 eV from measured ones on average."}, "notes": ["Those differ slightly, which adds to the error of any difference between the runs, and can by itself fail a check.", "Charges from +2 to −2 were calculated, in a supercell of 48 atoms whose images lie 10.8 Å apart. There, at one mean-value k-point, away from Γ, VASP relaxed 15 defect structures with PBEsol, and then, with r²SCAN, the best at each charge that the defect held. A relaxation stops, often at its first step in the second functional, once it is predicted to gain under 4 meV more in the first or 8 meV in the second, and that gain is counted. One that runs out of steps may have up to 50 meV left. The size correction (after Kumagai and Oba) uses a static permittivity of 11.9 to 18.4 by axis, from our DFT code's perturbation theory with r²SCAN. That functional gives this crystal a direct gap of only 0.17 eV, so the permittivity is a rough one, from a coarse k-mesh that avoids the points of high symmetry.", "The remaining notes are on the crystal's structure and ground state.", "r²SCAN puts Cu's and Ag's filled d levels too high, so such a compound's gap is typically 0.6 to 1.1 eV too narrow, and can close."], "caution": "Some of these results are doubtful; see the notes after them.", "structure": {"cell": {"a": 5.864, "c": 11.209}, "sites": [["Ag", "2a", 0, 0, 0], ["Cu", "2b", 0, 0, 0.5], ["Hg", "2c", 0, 0.5, 0.25], ["Si", "2d", 0, 0.5, 0.75], ["Se", "8g", 0.2034, 0.2641, 0.6251]], "relaxed_in": "r²SCAN", "starting_structure": "a calculated one from the Open Quantum Materials Database"}, "values": {"host_band_gap_eV": 1.12, "stable_charges": [2, 0], "transition_levels": [{"charges": "+2/0", "above_valence_band_eV": 0.59, "below_conduction_band_eV": 0.53}]}, "ground_state": {"method": "r²SCAN", "program": "our DFT code", "energy_above_hull_meV_per_atom": 8, "magnetic_order": "none"}, "notes_on_the_results": {"notes": ["VASP then ran DD-RSH-CAM on five of the defect's structures and on the perfect cell, with the atoms held. Those are the states that were stable in r²SCAN or might become so, and the hybrid hasn't tested any other charge. The valence-band top is the perfect cell's highest level, moved by r²SCAN's step from its k-point to the true top, and the gap of 1.1 eV is DD-RSH-CAM's by our DFT code. These values leave out spin–orbit coupling, which narrows the ground state's gap by 0.04 eV. DD-RSH-CAM's share of exact exchange falls from 100% at short range to 8% at long range, which is the inverse of the crystal's electronic permittivity, and is half way between at 0.4 Å. In our tests DD-RSH-CAM gives Cu₂O its measured gap, but makes those of CuCl, CuBr and CuI 0.5 to 0.8 eV too wide.", "As the Fermi level rises through the gap, the defect's charge goes from +2 to 0. (+2/0) lies 0.59 eV above the valence-band top and 0.53 eV below the conduction-band bottom. It takes more than one electron at once (negative U), and there the charge +1 lies 0.50 eV higher. No negative state was found to be stable in the gap (though the crossing (0/−1) lies only 0.19 eV inside the conduction band).", "Counting from the valence-band top, the study from r²SCAN's energies, in HSE06's gap of 0.8 eV, has (+2/0) at 0.14 eV. That puts (+2/0) 0.71 eV below HSE06's conduction-band bottom.", "At a charge of +2, its nearest Si (at first 2.30 Å away) moves about 0.6 Å outwards, its nearest Cu (at first 2.41 Å away) moves about 0.7 Å outwards, its nearest Ag (at first 2.63 Å away) moves about 0.65 Å outwards, and its nearest Hg (at first 2.72 Å away) moves about 0.6 Å outwards. At a charge of 0, one Hg atom nearby moves 2.7 Å, into the empty site, and then has 1 Si at 2.65 Å, 1 Cu at 2.70 Å and 1 Ag at 2.93 Å.", "At a charge of 0 it has in effect become Hg on Se's site beside a vacancy of Hg. No barrier to that change was calculated, so a plain vacancy may persist, with other levels. Only the nearest neighbours are listed, so longer bonds may be left out."]}, "run_times": {"this_property": ["Our DFT code, r²SCAN DFPT permittivity and Born charges with their ground state (8 atoms, 200 k-points, 12×12×12 k-mesh for the density and further k-points of its own for the field's response): 3.5 min on 16 vCPUs (AMD EPYC).", "Our DFT code, RPA@r²SCAN dielectric matrix at one q-point with its ground state (8 atoms, 4 k-points, 804 empty bands, 150 eV screening cutoff): 19 s on 16 vCPUs (AMD EPYC).", "Our DFT code, DD-RSH-CAM single point (8 atoms, 75 k-points): 65 s on 16 vCPUs (AMD EPYC).", "Our DFT code, DD-RSH-CAM's screened stand-in single point with band energies (8 atoms, 75 k-points, bands at 2 k-points): 59 s on 16 vCPUs (AMD EPYC).", "Our DFT code, r²SCAN single point (8 atoms, 4×4×4 k-mesh): 10 s on 4 vCPUs (AMD EPYC).", "Our DFT code, HSE06 single point with band energies, 2 runs (8 atoms, 75 k-points): 58 s (bands at 2 k-points) and 87 s (bands at 3 k-points) on 16 vCPUs (AMD EPYC).", "Our DFT code, HSE06 single point (8 atoms, 75 k-points): 43 s on 16 vCPUs (AMD EPYC).", "Our DFT code, r²SCAN single point with band energies (8 atoms, 5×5×5 k-mesh, bands at 4 k-points): 13 s on 4 vCPUs (AMD EPYC).", "Our DFT code, r²SCAN DFPT permittivity and Born charges with their ground state (8 atoms, 4×4×4 k-mesh): 3.9 min on 16 vCPUs (AMD EPYC).", "Our DFT code, r²SCAN DFPT Γ-point phonons with their ground state (8 atoms, 4×4×4 k-mesh): 9.1 min on 16 vCPUs (AMD EPYC).", "pydefect, finite-size charge corrections, 20 runs: 2 to 3 s each on 4 vCPUs, summing to 43 s.", "Its runs, timed or not, include those on the perfect crystal, and the semilocal search for the defect's structures."]}}